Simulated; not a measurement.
{"formula": "Y3Co3In", "space_group": "Cmcm", "property": "electric field gradients and quadrupole couplings", "method": {"name": "r²SCAN", "program": "dft", "known_error": "In our tests on 74 crystals, none a known magnet or with a U, 83 quadrupole couplings lay typically 10% from the measured ones, but small ones can be far off, and in four salts with nearly degenerate d orbitals Fe's Mössbauer splittings were mostly 1.6 to 3 times too large."}, "notes": ["The gradients are for atoms at rest. Vzz is the tensor's principal value of largest size. A coupling is the size of eQVzz/h, for the isotope's tabulated quadrupole moment Q (Stone, IAEA, INDC(NDS)-0833, 2021). A site's number counts its element's sites in the structure's order.", "Spin–orbit coupling is left out, which can move the gradients at and beside In. In our tests it moved some heavy elements' by next to nothing, and Bi's in Bi₂Se₃ by over half.", "The gradients are those of the magnetic state, whose order, uneven filling of the orbitals or slight distortion can give a site a gradient or an asymmetry that the structure's symmetry forbids. Where it makes a site's atoms differ, the largest is given. An NQR line leaves out the hyperfine field of that order, which would split it.", "The remaining notes are on the crystal's structure and ground state.", "r²SCAN puts the magnetic metals Cr, Fe and Co too low in energy beside many of their compounds, so one that has been made can seem unstable, most of all where that element is among its competing phases.", "r²SCAN can give a metal moments that are too large, or that the real one lacks, and can choose the wrong order."], "caution": "Some of these results are doubtful; see the notes after them.", "values": {"sites": {"Y1": {"Vzz_1e21_V_per_m2": -2.53, "asymmetry": 0.85}, "Y2": {"Vzz_1e21_V_per_m2": 3.77, "asymmetry": 0.18}, "Co1": {"Vzz_1e21_V_per_m2": 2.08, "asymmetry": 0.52, "isotope": "59Co", "quadrupole_coupling_size_MHz": 21.1, "highest_NQR_line_MHz": 4.4}, "Co2": {"Vzz_1e21_V_per_m2": 2.19, "asymmetry": 0.35, "isotope": "59Co", "quadrupole_coupling_size_MHz": 22.2, "highest_NQR_line_MHz": 4.7}, "In": {"Vzz_1e21_V_per_m2": 13.6, "asymmetry": 0.39, "Vzz_axis": "at 88° to its shortest bond (to Co)", "isotope": "115In", "quadrupole_coupling_size_MHz": 255, "highest_NQR_line_MHz": 41.9}}}, "structure": {"cell": {"a": 4.319, "b": 10.029, "c": 13.106}, "sites": [["Y", "4c", 0, 0.0126, 0.25], ["Y", "8f", 0, 0.2987, 0.1046], ["Co", "4c", 0, 0.7096, 0.25], ["Co", "8f", 0, 0.4056, 0.6047], ["In", "4a", 0, 0, 0]], "relaxed_in": "r²SCAN", "starting_structure": "a calculated one from the Open Quantum Materials Database"}, "ground_state": {"method": "r²SCAN", "program": "dft", "energy_above_hull_meV_per_atom": 100, "magnetic_order": "antiferromagnetic"}, "notes_on_the_results": {"notes": ["By Löwdin's projections, In's p orbital along the axis of Vzz holds 0.86 electrons, and the two across it 0.93 each on average. These counts move charge from anions to cations, so they compare only between sites with like neighbours, and to about 0.03 electron. In our tests an imbalance of under 0.2 electron followed the gradient poorly.", "At Y1, Y2, Co1 and Co2, a coarser mesh of k-points may change the gradient by up to a quarter, or by 0.04 × 10²¹ V/m² where it is small.", "Where the asymmetry is near 1, Vzz's sign and axis say little."]}, "run_times": {"this_property": ["r²SCAN single point with electric field gradients, 2 runs (28 atoms, spin-polarised): 1.8 min (120 k-points) and 2.1 min (192 k-points) on 16 vCPUs.", "r²SCAN single point (28 atoms, 162 k-points, spin-polarised): 3.9 min on 16 vCPUs (Intel Xeon).", "Together these used 2.1 vCPU-hours."]}}